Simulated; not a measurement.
{"formula": "CdGeAs2", "space_group": "I-42d", "property": "the band gap in LAK, TASK, mTASK or HLE17, semilocal stand-ins for a hybrid", "method": {"name": "a meta-GGA made for gaps, starting from the crystal as relaxed in r²SCAN+rVV10", "program": "VASP 6.6.1", "settings": {"functional": "HLE17"}, "run_in": "HLE17", "in_general": "Each meta-GGA is self-consistent on the ground state's structure and magnetic order, without spin–orbit coupling. In our tests against measured gaps, mean errors for s–p semiconductors and wide-gap insulators were: TASK +0.1 and −0.5 eV, mTASK +0.4 and +0.5, LAK −0.2 and −2.4, HLE17 −0.3 and −1.7, and r²SCAN −0.6 and −2.5. All were low for oxides with empty d shells, and TASK averaged −0.7 in oxides and fluorides. VASP gives the levels, and our own scripts find the band edges. Any check in GPAW calls Libxc through a wrapper of our own for LAK and HLE17, and makes some of its PAW files afresh.", "caveats": ["HLE17's authors scaled its exchange and correlation empirically, partly to match semiconductors' measured band gaps, and this crystal may have been among those used."]}, "structure": {"cell": {"a": 5.956, "c": 11.243}, "sites": [["Cd", "4a", 0, 0, 0], ["Ge", "4b", 0, 0, 0.5], ["As", "8d", 0.2784, 0.25, 0.125]], "relaxed_in": "r²SCAN+rVV10", "starting_structure": "a calculated one from the Materials Project"}, "values": {"band_gap_in_HLE17_in_eV": 0, "excess_of_the_least_direct_gap_over_the_band_gap_in_HLE17_in_eV": null}, "notes_on_the_results": {"notes": ["Band gap in HLE17, by VASP, on the structure that r²SCAN+rVV10 gave: none, or under 0.05 eV, as the valence and conduction bands touch or nearly do. The valence bands' top is at a point near k = (0.02, 0.01, 0), and the conduction bands' bottom at Γ. Here k is in the reciprocal axes of the conventional cell.", "Band gap in r²SCAN+rVV10 itself, by our DFT code in the ground state: 0.16 eV, direct, at Γ."]}, "run_times": {"this_calculation": ["VASP, HLE17 ground state and band-edge search (8 atoms, 5×5×5 k-mesh): 7.1 min on 16 vCPUs (AMD EPYC)."]}}